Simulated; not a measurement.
{"formula": "Sr4Mo3O10", "space_group": "Immm", "property": "orbital make-up of the electronic states", "method": {"name": "r²SCAN+U (U = 2.7 eV on Mo), with Löwdin's projections of the states", "program": "our DFT code", "known_error": "In our tests on eleven compounds of Cr to Ni, VASP's U, which acts on other orbitals than our DFT code's, gave the d states 1 to 9 points more of the valence edge, in one made the lowest empty state another band's, and moved the d states' centre up by up to 0.4 eV and the anion's p down by up to 0.6 in the five where those were compared, while another choice of orbitals often changes a share by 10 to 60% of itself."}, "notes": ["Our DFT code projects the states on free atoms' orbitals, made orthogonal by Löwdin's method, and our own script averages over energy, so counts and shares are approximate.", "A shell's centre is the mean energy of the middle 80% of its filled states, over all its element's atoms, and its marks are the means around their 10% and 90% points. Its count includes its share of the bonds, so a formally empty shell has one too.", "What a shell has below the lowest energy that is counted, as in the 2s bands of N, O and F, is left out, so its count can be short.", "Energies are from the Fermi level, and states are counted down to −12 eV. A shell may have gaps between its marks, so its centre is a mean and needn't be a level. Weight in a distant band can pull a mark far out, and the centre too.", "The U lowers the filled states of the shell that it acts on and raises the empty ones, so these figures depend on its size.", "Densities of states are of both spins, and are converged to about 5%, except beside narrow peaks and in dips. Those at the Fermi level are averaged over about 0.1 eV, so beside a steep edge they take in its tail.", "The rest of the states lies in shells that aren't named, such as most elements' outer s, or in no orbital, as between the atoms. Most metals' empty p shells aren't projected on, so their neighbours' counts and shares take in part of that weight.", "The empty d shell of Sr is projected on for the shares, and not for the counts.", "The d shell of Sr is wide enough to take in part of the neighbours' states, so its weight at the Fermi level can be too high.", "The remaining notes are on the crystal's structure and ground state.", "r²SCAN+U can choose the wrong magnetic order, or give one to a crystal that really has none.", "With a U, an order of the d orbitals can distort a crystal far more than it really does."], "caution": "The crystal's structure or ground state is in some doubt; see the notes after the results.", "values": {"filled_shells": {"Mo 4d": {"electrons_per_atom": 3.9, "centre_eV": -4.46, "lower_mark_eV": -7.1, "upper_mark_eV": -0.5}, "O 2p": {"electrons_per_atom": 5.1, "centre_eV": -4.41, "lower_mark_eV": -6.7, "upper_mark_eV": -2.5}}, "states_at_the_fermi_level_per_eV_per_atom": 0.12, "mean_states_per_eV_per_atom_in_ranges_from_the_fermi_level": {"−1.5 to 0 eV": 0.24, "−0.3 to 0 eV": 0.16, "0 to 0.3 eV": 0.12, "0 to 1.5 eV": 0.12}, "shares_at_the_fermi_level_percent": {"Mo 4d": 63, "O 2p": 30, "Sr 4d": 4, "the rest": 3}, "states_at_the_fermi_level_per_eV_per_atom_of_its_element": {"Sr 4d": 0.018, "Mo 4d": 0.42, "O 2p": 0.06}}, "structure": {"cell": {"a": 3.901, "b": 4.053, "c": 28.985}, "sites": [["Sr", "4i", 0, 0, 0.2955], ["Sr", "4i", 0, 0, 0.4299], ["Mo", "2a", 0, 0, 0], ["Mo", "4i", 0, 0, 0.1411], ["O", "2b", 0, 0.5, 0.5], ["O", "2d", 0.5, 0, 0.5], ["O", "4i", 0, 0, 0.0701], ["O", "4i", 0, 0, 0.2121], ["O", "4j", 0.5, 0, 0.1403], ["O", "4j", 0.5, 0, 0.3598]], "relaxed_in": "r²SCAN+U (U = 2.7 eV on Mo)", "starting_structure": "a calculated one from the Alexandria database"}, "ground_state": {"method": "r²SCAN+U", "program": "our DFT code", "energy_above_hull_meV_per_atom": 26, "magnetic_order": "antiferromagnetic", "kind_of_order_is_decided_in_this_method": false}, "notes_on_the_results": {"notes": ["Within 1.5 eV of the Fermi level the density of states, per eV and atom and averaged over about 0.1 eV, is highest (0.47) at −0.60 eV. It stays above half of that from −0.88 to −0.28 eV. Unaveraged, it is under 0.002, as in a gap or a very light band, from about +1.27 to +1.62 eV.", "The remaining notes are on the crystal's structure and ground state.", "The crystal's relaxation began in space group I4/mmm with 17 atoms in the primitive cell, and didn't keep that symmetry.", "The crystal lies 26 meV per atom above another structure of this formula, one built by analogy with a form of Sr₄Zr₃O₁₀, in space group Pbca.", "The magnetic order is in doubt, since the runs that ranked the orders may have filled the orbitals differently.", "The electrons with a U may settle in several states, and this is the lowest that a search found in this cell.", "The crystal comes out as a metal with its U, which suits insulators: a U favours moments, and an order of charges or orbitals that would open a gap can be missed."]}, "run_times": {"this_property": ["Our DFT code, r²SCAN+U single point with density of states, 2 runs (34 atoms, 405 k-points, 2,312-point k-mesh for the density of states, spin-polarised): 11 to 12 min each on 16 vCPUs (AMD EPYC).", "Of these, the runs added for the analysis of the shells (methods run: r²SCAN+U) used 3.3 vCPU-hours.", "Of these, the runs added for the analysis of the Fermi level (methods run: r²SCAN+U) used 3.0 vCPU-hours.", "A calculation may also rest on runs that weren't added for it."]}}